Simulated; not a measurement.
{"material": "amorphous SiO₂/largely crystalline HfO₂ with an oxide layer of 75% Ti and 25% Y", "family": "dipole layers between amorphous silica and largely crystalline hafnia", "design": {"dopant": "Ti", "codopant": "Y", "share": 25}, "added_cations_1e14_per_cm2": {"Ti": 5.44, "Y": 1.81}, "method": "Learned potentials made this structure. NEP89 quenched the two films, and PET-MAD relaxed them, and then, with every mass set to 25 u, melted the middle of the stack at 5000 K, held it at 3200 K for 4.5 ps, cooled it to 1400 K in 9 ps and then to 100 K, and relaxed it. r²SCAN at 500 eV (PAW, Γ point, dipole correction) then relaxed it for up to 12 steps, towards 0.12 eV/Å. Atoms tagged 0 stayed where the potentials put them, and those tagged 2 moved as one body. The undoped stacks' and crystalline oxides' values were calculated beforehand in the DFT code, with the same PAW files. A threshold shift is the vacuum step of a blank, which is the same stack with a layer of HfO₂, less this stack's.", "check_against_measurements": "This method missed its check: for six elements, differences between mean shifts were 0.32 V off, where 0.25 was allowed and predicting no change gives 0.44. That supports a large change's direction, and not its size. The other quantities are unchecked. Measured with Ti alone, in other stacks: about +0.25 V for 1 nm of its oxide (Maeng et al., Applied Physics Letters 96, 082905, 2010). Measured with Y alone, in other stacks: −0.14 V for 0.1 nm of its oxide, and −0.22 V for 0.7 nm (Zheng et al., IEEE Transactions on Electron Devices, 2022).", "limits": "There is no silicon channel, gate metal or fixed charge, and the layer was put at the interface by hand. The potentials have no explicit long-range electrostatics. PET-MAD's energies favour large dipoles more than r²SCAN's do, so it probably exaggerates differences between layers. The slab's free faces can set its gap. The melt's height is fixed by an assumed volume for each oxide, which the added thickness mostly repeats.", "note": "This is one small glass. Its step scatters from glass to glass by 0.6 to 1.2 V, depending on the layer, so only the mean of many is a prediction. A state's shares are as the DFT code divides it among the atoms, and another division would give other shares.", "zero_of_the_shifts": "The blank only adds HfO₂ to HfO₂, which should shift nothing, yet its vacuum step lies 0.26 ± 0.05 V from that of the stack with no layer, for an unknown cause. So the zero of these shifts is unsure by about that much, and those from the blank were mostly more negative than the measured ones. This layer's mean shift is negative from the blank and positive from the stack with no layer, so the calculation doesn't show which way it moves a threshold.", "threshold_shift_of_all_cells_V": {"mean": -0.105, "standard_error": 0.063, "cells": 127, "mean_from_the_stack_with_no_layer": 0.158}, "r2SCAN": {"vacuum_step_hafnia_less_silica_eV": -1.967, "slab_gap_eV": 2.637, "highest_filled_state_shares": {"O": 0.95, "Si": 0.03, "Hf": 0.0, "Ti": 0.02, "Y": 0.0}, "lowest_empty_state_shares": {"O": 0.19, "Si": 0.0, "Hf": 0.04, "Ti": 0.77, "Y": 0.0}, "threshold_shift_V": 0.327, "largest_force_left_eV_per_angstrom": 0.679, "dopants": {"Ti": {"effective_coordination_number": 4.41, "oxygen_bond_angstrom": 1.875, "share_of_its_oxygens_on_Si": 0.39, "share_of_its_oxygens_on_Hf": 0.54}, "Y": {"effective_coordination_number": 5.14, "oxygen_bond_angstrom": 2.251, "share_of_its_oxygens_on_Si": 0.7, "share_of_its_oxygens_on_Hf": 0.2}}, "Si_O_Si_bridges": 41, "oxygens_on_one_Si": 15, "O_O_bonds": 0}, "HSE06_on_that_structure": {"vacuum_step_hafnia_less_silica_eV": -2.101, "slab_gap_eV": 3.95}, "structure_from_the_learned_potentials": {"cell_angstrom": [10.5, 10.5, 29.0], "elements": "O O Si O Si O Si O O O O Si O Si O O Si O O O O O O Si O O O O Si O O O Si Si Si O O Si O O Si O Si O O Si Si O O Si O Si Si O Si Si O O O O O O O O O O O Si O O Si Si O O Hf Hf O O O Hf Hf O O O O Hf Hf O Hf O Hf Hf O O O O O O O Hf Hf O O O O O O O O O Hf Hf O O O Hf Hf O O Hf O Hf O O O O Hf O Hf Hf O Hf Hf O O O O O Hf O Hf O O O Ti Y O O O O Ti O O O O O Ti O Ti Y O O Ti O O O Ti", "tags": "00001100111011010101000000110000100001011011001110101111010001100100101011122122111212212221211121221111211112211212122221222111222112221212122111111111111111111111111", "positions_angstrom": [[2.664, 7.051, 7.608], [5.564, 3.476, 8.079], [6.219, 0.589, 7.109], [2.446, 10.055, 9.019], [6.337, 4.198, 10.71], [5.767, 0.888, 10.323], [6.163, 3.412, 6.578], [1.375, 8.033, 5.575], [4.997, 1.203, 12.862], [2.838, 7.373, 12.205], [1.057, 5.064, 11.253], [8.824, 4.387, 7.397], [6.621, 5.731, 10.094], [0.219, 10.114, 14.106], [7.292, 1.156, 8.221], [10.176, 5.915, 15.09], [5.41, 6.345, 6.085], [4.124, 7.107, 9.979], [6.736, 7.254, 5.776], [1.141, 7.906, 10.056], [0.376, 8.959, 7.826], [8.032, 5.595, 8.076], [9.531, 3.603, 8.637], [0.558, 3.048, 8.659], [3.46, 4.846, 8.657], [6.916, 9.828, 6.374], [4.852, 9.22, 11.433], [7.316, 3.034, 10.149], [0.179, 8.973, 6.228], [4.008, 6.889, 5.391], [3.392, 2.081, 8.679], [5.607, 4.732, 5.761], [0.803, 3.431, 11.754], [7.649, 8.38, 6.567], [3.836, 6.4, 8.535], [9.908, 4.815, 6.256], [5.872, 1.86, 6.112], [9.805, 0.627, 11.382], [5.21, 6.528, 7.684], [10.29, 7.012, 12.643], [10.089, 4.309, 14.734], [7.77, 8.082, 8.177], [4.265, 7.708, 11.507], [8.587, 7.182, 10.427], [9.162, 8.438, 5.929], [3.307, 0.58, 8.057], [7.743, 6.729, 9.159], [8.322, 0.67, 10.705], [0.14, 4.061, 13.274], [0.934, 4.253, 6.15], [4.484, 5.119, 14.384], [4.21, 3.451, 8.943], [7.211, 1.439, 9.835], [9.764, 10.246, 12.781], [1.008, 9.332, 9.292], [4.764, 0.351, 11.464], [0.987, 2.714, 5.529], [4.805, 3.672, 10.47], [1.383, 4.032, 7.68], [1.86, 5.415, 5.517], [4.829, 0.07, 7.805], [1.133, 2.976, 10.123], [8.644, 3.492, 14.88], [2.594, 0.757, 6.602], [7.766, 3.491, 6.597], [10.214, 2.117, 11.846], [0.278, 0.039, 5.722], [2.464, 6.873, 5.988], [3.19, 0.666, 11.334], [0.528, 1.597, 7.91], [9.807, 7.255, 14.183], [1.073, 1.298, 6.381], [7.199, 8.762, 17.746], [2.365, 0.172, 16.575], [8.627, 5.263, 19.453], [2.449, 8.721, 23.188], [0.978, 8.724, 21.795], [7.53, 3.526, 19.852], [8.949, 8.732, 21.588], [2.451, 1.719, 23.188], [8.595, 8.89, 19.382], [4.767, 10.321, 20.015], [7.616, 7.064, 19.543], [1.303, 10.472, 23.609], [10.258, 3.488, 19.745], [2.45, 5.217, 23.186], [10.366, 3.47, 22.073], [2.31, 10.478, 19.396], [7.703, 5.223, 23.172], [3.748, 6.97, 23.558], [5.113, 6.972, 22.082], [3.754, 1.539, 19.545], [3.746, 10.47, 23.563], [1.972, 5.011, 18.267], [4.837, 5.252, 17.969], [2.639, 2.442, 18.043], [8.95, 1.722, 21.59], [7.548, 0.559, 16.182], [0.981, 5.22, 21.79], [5.11, 10.471, 22.085], [3.616, 5.343, 19.501], [4.559, 8.431, 17.841], [8.001, 2.604, 17.676], [5.276, 1.552, 18.197], [3.695, 8.725, 21.602], [0.311, 3.525, 16.079], [3.534, 2.238, 14.636], [4.628, 3.484, 19.889], [10.118, 6.923, 19.961], [6.225, 8.722, 21.789], [5.114, 3.47, 22.082], [8.829, 1.867, 19.434], [2.065, 8.471, 17.723], [6.227, 1.72, 21.796], [7.336, 5.246, 17.849], [10.368, 6.972, 22.071], [3.475, 8.694, 19.524], [9.0, 6.975, 23.54], [6.557, 10.469, 23.607], [7.702, 8.723, 23.174], [8.953, 5.223, 21.587], [9.061, 1.944, 16.084], [1.303, 3.472, 23.609], [8.998, 10.474, 23.551], [3.699, 1.718, 21.602], [3.479, 7.977, 15.078], [0.859, 10.331, 18.0], [4.885, 10.422, 16.264], [7.704, 1.72, 23.178], [10.365, 10.474, 22.075], [3.747, 3.467, 23.558], [3.861, 1.729, 16.462], [6.171, 3.58, 18.094], [6.227, 5.223, 21.788], [6.558, 3.475, 23.603], [1.305, 6.969, 23.604], [2.306, 6.992, 19.776], [8.998, 3.473, 23.543], [0.817, 6.899, 18.396], [3.699, 5.217, 21.602], [6.147, 6.944, 17.923], [0.981, 1.722, 21.793], [6.559, 6.973, 23.602], [10.076, 0.008, 19.88], [6.51, 10.459, 17.43], [5.465, 3.265, 13.99], [7.611, 0.235, 19.12], [1.709, 0.107, 13.697], [6.63, 4.411, 12.302], [0.194, 10.336, 10.277], [4.849, 6.793, 14.492], [2.199, 2.905, 12.451], [0.133, 8.57, 14.691], [8.218, 7.356, 14.065], [4.866, 6.984, 19.912], [10.344, 1.672, 17.854], [2.865, 1.375, 13.008], [5.399, 7.096, 12.582], [3.479, 9.102, 16.424], [7.59, 6.546, 12.204], [10.062, 5.277, 17.937], [5.924, 6.959, 15.91], [1.197, 6.806, 11.502], [5.514, 3.043, 16.206], [10.23, 0.501, 15.381], [10.093, 8.68, 18.013], [0.678, 3.71, 17.946]]}, "structure_after_r2SCAN": {"cell_angstrom": [10.5, 10.5, 29.0], "elements": "O O Si O Si O Si O O O O Si O Si O O Si O O O O O O Si O O O O Si O O O Si Si Si O O Si O O Si O Si O O Si Si O O Si O Si Si O Si Si O O O O O O O O O O O Si O O Si Si O O Hf Hf O O O Hf Hf O O O O Hf Hf O Hf O Hf Hf O O O O O O O Hf Hf O O O O O O O O O Hf Hf O O O Hf Hf O O Hf O Hf O O O O Hf O Hf Hf O Hf Hf O O O O O Hf O Hf O O O Ti Y O O O O Ti O O O O O Ti O Ti Y O O Ti O O O Ti", "tags": "00001100111011010101000000110000100001011011001110101111010001100100101011122122111212212221211121221111211112211212122221222111222112221212122111111111111111111111111", "positions_angstrom": [[2.664, 7.051, 7.608], [5.564, 3.476, 8.079], [6.219, 0.589, 7.109], [2.446, 10.055, 9.019], [6.313, 4.22, 10.656], [6.013, 0.926, 10.502], [6.163, 3.412, 6.578], [1.375, 8.033, 5.575], [4.792, 1.129, 12.878], [2.943, 7.612, 12.201], [1.489, 5.137, 11.204], [8.824, 4.387, 7.397], [6.546, 5.745, 10.036], [0.178, 9.948, 14.103], [7.292, 1.156, 8.221], [10.369, 5.742, 14.874], [5.41, 6.345, 6.085], [4.115, 7.148, 9.942], [6.736, 7.254, 5.776], [1.27, 7.788, 9.94], [0.376, 8.959, 7.826], [8.032, 5.595, 8.076], [9.531, 3.603, 8.637], [0.558, 3.048, 8.659], [3.46, 4.846, 8.657], [6.916, 9.828, 6.374], [5.052, 9.234, 11.344], [7.349, 3.136, 10.075], [0.179, 8.973, 6.228], [4.008, 6.889, 5.391], [3.392, 2.081, 8.679], [5.607, 4.732, 5.761], [1.262, 3.525, 11.704], [7.649, 8.38, 6.567], [3.836, 6.4, 8.535], [9.908, 4.815, 6.256], [5.872, 1.86, 6.112], [10.054, 0.555, 11.442], [5.21, 6.528, 7.684], [10.434, 6.991, 12.536], [10.252, 4.156, 14.501], [7.77, 8.082, 8.177], [4.347, 7.789, 11.413], [8.512, 7.161, 10.468], [9.162, 8.438, 5.929], [3.307, 0.58, 8.057], [7.726, 6.731, 9.159], [8.691, 1.05, 10.68], [0.397, 3.933, 13.053], [0.934, 4.253, 6.15], [3.807, 5.228, 14.126], [4.21, 3.451, 8.943], [7.374, 1.527, 9.836], [9.67, 10.241, 12.83], [1.068, 9.241, 9.26], [4.847, 0.348, 11.458], [0.987, 2.714, 5.529], [4.8, 3.627, 10.463], [1.383, 4.032, 7.68], [1.86, 5.415, 5.517], [4.829, 0.07, 7.805], [1.034, 3.042, 10.146], [8.803, 3.385, 14.498], [2.594, 0.757, 6.602], [7.766, 3.491, 6.597], [11.126, 1.687, 12.032], [0.278, 0.039, 5.722], [2.464, 6.873, 5.988], [3.253, 0.518, 11.152], [0.528, 1.597, 7.91], [9.89, 7.089, 14.068], [1.073, 1.298, 6.381], [6.903, 8.77, 17.348], [2.185, 0.164, 16.386], [8.37, 5.238, 19.062], [2.156, 8.688, 22.839], [0.686, 8.691, 21.445], [7.267, 3.498, 19.422], [8.656, 8.699, 21.238], [2.158, 1.686, 22.838], [8.312, 8.864, 19.016], [4.505, 10.296, 19.668], [7.347, 7.038, 19.134], [1.01, 10.439, 23.259], [10.017, 3.425, 19.465], [2.157, 5.184, 22.836], [10.074, 3.437, 21.723], [2.033, 10.484, 19.068], [7.41, 5.19, 22.823], [3.455, 6.937, 23.208], [4.82, 6.939, 21.733], [3.504, 1.504, 19.212], [3.454, 10.437, 23.214], [1.746, 5.008, 17.984], [4.595, 5.243, 17.612], [2.345, 2.462, 17.766], [8.657, 1.689, 21.241], [7.409, 0.478, 15.707], [0.689, 5.187, 21.44], [4.818, 10.438, 21.735], [3.39, 5.337, 19.168], [4.274, 8.367, 17.539], [7.706, 2.532, 17.229], [5.031, 1.566, 17.842], [3.402, 8.692, 21.253], [0.378, 3.377, 15.836], [2.957, 2.078, 14.386], [4.357, 3.467, 19.549], [9.833, 6.872, 19.616], [5.932, 8.69, 21.439], [4.821, 3.438, 21.732], [8.54, 1.858, 19.082], [1.772, 8.464, 17.437], [5.934, 1.687, 21.446], [7.096, 5.222, 17.432], [10.075, 6.939, 21.721], [3.167, 8.689, 19.195], [8.707, 6.942, 23.191], [6.264, 10.436, 23.257], [7.409, 8.69, 22.824], [8.66, 5.19, 21.238], [8.885, 1.859, 15.774], [1.01, 3.439, 23.259], [8.705, 10.441, 23.201], [3.406, 1.685, 21.252], [3.074, 7.954, 14.873], [0.544, 10.281, 17.634], [4.674, 10.406, 15.931], [7.412, 1.687, 22.829], [10.072, 10.441, 21.726], [3.454, 3.434, 23.208], [3.588, 1.711, 16.143], [5.89, 3.571, 17.629], [5.934, 5.19, 21.438], [6.265, 3.442, 23.254], [1.012, 6.936, 23.254], [2.035, 6.975, 19.467], [8.705, 3.44, 23.194], [0.569, 6.842, 18.078], [3.406, 5.184, 21.252], [5.89, 6.922, 17.521], [0.688, 1.69, 21.444], [6.266, 6.94, 23.252], [9.786, -0.04, 19.531], [6.326, 10.491, 16.998], [4.664, 3.367, 13.452], [7.358, 0.223, 18.722], [1.667, -0.2, 13.598], [6.466, 4.408, 12.264], [0.241, 10.107, 10.347], [4.402, 6.83, 14.202], [2.757, 3.046, 12.142], [0.082, 8.42, 14.669], [8.307, 7.109, 14.029], [4.599, 6.961, 19.591], [10.051, 1.67, 17.579], [2.556, 1.198, 12.708], [5.354, 7.04, 12.484], [3.24, 9.107, 16.163], [7.476, 6.469, 12.221], [9.839, 5.183, 17.614], [5.608, 6.922, 15.526], [1.388, 6.849, 11.474], [5.113, 3.083, 15.762], [10.206, 0.301, 15.427], [9.792, 8.617, 17.677], [0.55, 3.608, 17.698]]}, "run_times": ["melt and quench of 2 cells with the learned potential PET-MAD, 64 runs (167 atoms): 3,027 to 7,310 s each on 4 vCPUs (AMD EPYC, Intel Xeon).", "r²SCAN relaxation, 128 runs (167 atoms): 113 to 884 s each on 16 vCPUs (AMD EPYC, Intel Xeon).", "HSE06 single point, 4 runs (167 atoms): 478 to 940 s each on 16 vCPUs (AMD EPYC, Intel Xeon)."]}